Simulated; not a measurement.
{"formula": "Li5NpO6", "space_group": "C2/m", "property": "refractive index and optical absorption", "method": {"name": "r²SCAN by independent particles, moved to HSE06's gap, without excitons, local fields, phonons or spin–orbit coupling", "program": "dft", "known_error": "In our tests on 54 crystals with direct gaps over 1.2 eV, it missed the refractive index measured below the gap by 3% on average, while Abbe numbers were about a quarter too high, and absorption near the edge was often only half the measured."}, "notes": ["The onsets share the error of HSE06's gap. In our three tests on gaps that end in an empty f level, HSE06 without spin–orbit coupling lay 0 to 1.1 eV above the measured optical gap.", "Coordinates of k are in the reciprocal axes of the conventional cell.", "The remaining notes are on the crystal's structure and ground state.", "Where empty 5f levels set the gap, that in r²SCAN can be far narrower than a hybrid functional's, and we haven't tested it against measurement.", "With spin–orbit coupling a gap in r²SCAN is usually too narrow, so it needn't be nearer the real one than the gap without."], "caution": "Some of these results are doubtful; see the notes after them.", "structure": {"cell": {"a": 5.183, "b": 9.032, "c": 5.132, "beta": 109.04}, "sites": [["Li", "2a", 0, 0, 0], ["Li", "4g", 0, 0.3145, 0], ["Li", "4h", 0, 0.1675, 0.5], ["Np", "2d", 0, 0.5, 0.5], ["O", "4i", 0.2612, 0, 0.7307], ["O", "8j", 0.2379, 0.3416, 0.7425]], "relaxed_in": "r²SCAN", "starting_structure": "a calculated one from the Alexandria database"}, "values": {"refractive_index_at_long_wavelengths": 2.05, "electronic_permittivity": 4.21, "refractive_index_at_589_nm": 2.13, "refractive_index_at_589_nm_by_polarisation": {"at 34° from c": 2.11, "along b": 2.13, "at 15° from a": 2.14}, "birefringence_at_long_wavelengths": 0.026, "birefringence_at_589_nm": 0.03, "abbe_number": 17, "onset_of_direct_absorption_at_1_per_μm_eV": 3.03, "onset_above_band_gap_eV": 0.08, "onset_of_direct_absorption_at_10_per_μm_eV": 4.13, "direct_absorption_at_589_nm_per_μm": 0, "efficiency_of_an_ideal_solar_cell_0.5_μm_thick_by_direct_absorption_percent": 3.9}, "ground_state": {"method": "r²SCAN", "program": "dft", "energy_above_hull_meV_per_atom": 0, "magnetic_order": "none"}, "notes_on_the_results": {"notes": ["Every transition is moved up by 1.77 eV, which makes the least direct gap 2.97 eV, as in HSE06. The band gap in HSE06 is 2.95 eV, and without phonons nothing is absorbed between the two.", "The transition across r²SCAN's least direct gap, at a point near k = (0.41, 0.03, −0.37), is weak: its Kane energy 2|p|²/m is 0.01 eV, as a mean over polarisations. No transition at that point up to 3.0 eV higher has a mean Kane energy of 1 eV.", "Some polarisation reaches 1 per μm at 2.97 eV, and at 3.14 eV all of them do, a spread of 0.17 eV. The first polarisation lies at 31° from a and the last at 38° from c, 78° apart.", "Up to 10 eV, the mean ε₂, smoothed by 0.1 eV, has peaks of 0.48 at 3.3 eV, 5.5 at 4.9 eV, 6.8 at 7.7 eV and 3.7 at 8.9 eV.", "Sunlight (AM1.5G) offers 2.2 mA/cm² above the band gap of 2.95 eV, of which a film 500 nm thick on a mirror, with no reflection at its front, absorbs 1.6. With only the radiative loss of a perfect absorber with that gap, a film's efficiency would be 3.9%. That is as uncertain as the absorption near the edge.", "The shift exceeds the gap that it corrects, so the strength of the absorption near the edge is uncertain. With an empty 5f shell, the real absorption can begin far under HSE06's gap. UO₃'s begins about 1 eV under it (Wei et al., Chem. Sci. 16, 6744, 2025), and uranyl salts absorb from 2.5 eV (Skrodzki et al., Sci. Rep. 8, 11629, 2018), though our HSE06 gives UO₂F₂ a gap of 5.0 eV. If p, d or f levels of Np form a band edge, spin–orbit coupling mixes them, which can brighten a weak or forbidden transition, though not one that parity forbids, and can shrink the spread between polarisations. r²SCAN misplaces the f levels of Np, so the transitions from or to them are unreliable.", "Spin–orbit coupling, which is left out, narrows the least direct gap by 0.22 eV, and may move the onsets by as much."]}, "run_times": {"this_property": ["HSE06 single point with band energies (12 atoms, 135 k-points, bands at 9 k-points): 68 s on 16 vCPUs (AMD EPYC).", "r²SCAN single point with independent-particle optics, 2 runs (12 atoms, 160 k-points): 11 s (1 k-point for the optics, 27 empty bands) and 96 s (41 empty bands, k·p interpolation between the k-points) on 4 vCPUs (AMD EPYC).", "Together these used 25 vCPU-minutes."]}}